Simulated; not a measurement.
{"material": "amorphous Zr₅₅Y₄₅ oxide", "nominal_atomic_percent": {"O": 63.96, "Y": 16.22, "Zr": 19.82}, "how_its_cells_were_made": "The learned potential PET-MAD-S 1.6 cooled 6 melts of about 99 atoms (starting temperature 4000 to 4400 K) at 96 to 820 K/ps, with its pressure corrected to DFT's, to 45% of their starting temperature, and then to 300 K in a few ps. VASP, in r²SCAN+rVV10 without spin, then relaxed each glass's atoms and volume at 0 K. Springs kept the hot anions from pairing. So fast a quench leaves more disorder than a real glass has, and the composition may really crystallise or unmix.", "remarks": ["Some of these results are doubtful; see the notes after them."], "cell": "Number 4 of 5. One cell's values scatter about the glass's.", "atoms_in_the_cell": {"O": 62, "Y": 16, "Zr": 19}, "structure": {"method": "A learned potential's quench, last relaxed in r²SCAN+rVV10 by our DFT code.", "cubic_cell_side_angstrom": 10.835, "positions_angstrom": {"O": [[5.37, 4.56, 3.32], [8.7, 5.23, 5.2], [8.15, 3.56, 2.9], [1.08, 3.53, 5.72], [1.21, 9.32, 8.9], [5.42, 5.88, 0.62], [4.02, 3.56, 0.97], [1.75, 8.92, 6.17], [6.51, 8.26, 4.04], [4.82, 4.89, 9.04], [10.11, 9.9, 2.6], [3.04, 2.01, 4.1], [1.89, 6.16, 6.21], [2.06, 10.73, 0.99], [1.26, 8.12, 1.14], [7.95, 4.39, 8.66], [7.5, 2.09, 5.01], [3.28, 7.23, 2.83], [5.81, 7.37, 9.18], [7.25, 1.98, 7.77], [10.67, 3.17, 9.73], [10.21, 0.01, 10.13], [2.26, 4.04, 8.52], [4.68, 0.88, 10.76], [6.99, 0.14, 9.57], [4.43, 1.96, 7.87], [8.43, 1.47, 1.16], [7.73, 9.1, 0.79], [4.2, 9.1, 5.23], [7.56, 6.4, 2.69], [0.48, 6.82, 9.42], [7.16, 7.07, 6.65], [9.83, 7.22, 1.87], [10.25, 4.47, 7.33], [1.55, 0.89, 7.52], [6.36, 2.97, 10.3], [4.64, 10.19, 2.37], [8.15, 4.67, 0.43], [4.44, 6.56, 5.6], [4.22, 10.07, 7.87], [0.01, 5.12, 0.88], [3.77, 8.7, 10.78], [9.84, 1.67, 7.8], [0.81, 7.26, 4.08], [3.31, 7.07, 8.18], [5.23, 0.6, 5.57], [9.16, 8.2, 4.51], [6.94, 9.61, 7.09], [2.07, 9.63, 3.71], [5.8, 1.78, 2.6], [10.44, 1.73, 3.56], [9.32, 9.01, 8.39], [10.33, 7.16, 6.73], [5.83, 4.23, 6.07], [2.65, 5.89, 0.51], [8.4, 6.89, 9.89], [7.48, 10.51, 3.17], [2.56, 1.98, 10.13], [10.09, 10.09, 6.04], [10.73, 4.82, 3.5], [1.38, 2.43, 1.74], [2.3, 4.75, 2.97]], "Y": [[3.04, 0.04, 6.03], [6.6, 6.03, 4.71], [3.75, 4.97, 7.08], [5.2, 8.11, 7.07], [5.33, 2.65, 4.64], [8.42, 2.07, 9.64], [3.5, 1.51, 1.74], [2.93, 10.69, 9.61], [10.78, 0.77, 1.29], [6.54, 0.2, 0.96], [9.84, 5.23, 9.5], [10.42, 8.45, 10.59], [7.42, 8.83, 9.48], [1.66, 3.83, 0.03], [6.46, 3.6, 1.52], [8.02, 3.62, 6.6]], "Zr": [[5.69, 10.04, 4.08], [8.65, 8.38, 6.48], [1.28, 7.56, 7.75], [4.42, 2.81, 9.66], [4.02, 5.36, 2.1], [2.89, 9.12, 1.82], [9.09, 5.2, 2.17], [0.74, 2.91, 7.75], [8.44, 1.6, 3.36], [10.68, 5.47, 5.54], [1.04, 6.38, 2.15], [3.99, 6.85, 10.09], [8.23, 8.39, 2.66], [6.8, 5.51, 9.8], [1.24, 3.06, 3.72], [10.6, 10.67, 8.01], [6.0, 0.55, 7.68], [2.79, 7.6, 4.87], [0.11, 9.27, 4.34]]}}, "density": {"method": "The volume that VASP's r²SCAN+rVV10 gave after the learned potential's quench.", "known_error": "It was 4% from the measured density (root mean square) in 45 oxide glasses and dense films.", "g_per_cm3": 5.41}, "thermal_conductivity": {"method": "Calculated by the harmonic theory of Allen and Feldman, in r²SCAN+rVV10 without spin, by our plane-wave PAW DFT code. That relaxed the cell's atoms again at its volume, to 0.003 eV/Å, and found its force constants by perturbation theory, at 500 eV and Γ. They were interpolated to 4×4×4 wavevectors, with the long-ranged forces of the Born charges. A mode's diffusivity sums its couplings to the others by the heat flux, and we gave that sum's delta function a Gaussian's standard deviation of 1.1 meV, which is four spacings of the lower half of the modes. The modes have Bose–Einstein statistics, and the structure is frozen at every temperature. Anharmonicity, the long free paths of sound waves, any electrons' heat and a film's interfaces are left out.", "known_error": "It usually reads low, and it failed its check on films. For about 55 bulk oxide glasses at room temperature, it gave a median 0.8 of the measured value, and 0.65 to 1.1 for eight in ten. About a quarter of those were measured as diffusivities, which we multiplied by our own heat capacities. For 19 oxide and nitride films the median was 0.8 too, but that range was 0.5 to 1.6, and it predicted the changes between one laboratory's films no better than assuming none. In–Zn and In–Ga–Zn oxides read 0.45 to 0.75, and no oxide of Hf or Zr could be checked. Other temperatures are nearly unchecked, and the cold values can be much lower still, as Si₃N₄'s was at 100 K.", "at_300_k_w_per_m_k": 0.995, "along_x_y_and_z_at_300_k_w_per_m_k": [1.04, 0.963, 0.982], "by_temperature_w_per_m_k": {"100 K": 0.499, "150 K": 0.702, "200 K": 0.84, "250 K": 0.932, "300 K": 0.995, "400 K": 1.07, "500 K": 1.11, "600 K": 1.13}}, "dielectric_response": {"method": "Perturbation theory in r²SCAN+rVV10 by our DFT code, on a shifted 2×2×2 mesh, with the ions' part from the harmonic modes at Γ. One soft mode can dominate that part in a cell.", "known_error": "These weren't themselves checked against measurements. In 356 oxide cells both constants were a median 2% above those of a method in VASP, whose static constant erred by about 25% against measured oxides. That one was 1.6 to 1.8 times too high for five of nine films with much La or Zr, and only 0.4 to 0.6 of the four highest measured constants, those of Nb₂O₅, SrTa₂O₆, LaLuO₃ and a bismuth borate.", "electronic_dielectric_constant": 4.38, "static_dielectric_constant": 23.1, "mean_born_charges_e": {"O": -2.54, "Y": 3.88, "Zr": 5.03}}, "notes_on_the_results": {"remarks": ["3 of the 6 melts showed Bragg peaks at first, and ended amorphous only when cooled again, faster.", "1 of the 6 melts ended with crystallites or stacked layers, and is left out."]}, "run_times": ["r²SCAN+rVV10 relaxation, perturbation theory with a field and Allen–Feldman sums in our DFT code (97 atoms): 512 s on 16 vCPUs (AMD EPYC)."]}